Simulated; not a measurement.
{"formula": "La3Pt4Ge4", "space_group": "Immm", "property": "Bader charges", "method": {"name": "r²SCAN, with Bader's analysis of the density", "program": "our DFT code", "known_error": "In our tests on over 100 crystals, our DFT code's and VASP's mean charges of an element differed by 0.01 e in the median, and by about 0.3 e at most, in perchlorates, where our DFT code's match a calculation with all the electrons."}, "notes": ["Sites are numbered by element in the order of the structure's list, and are given only where an element's atoms differ by 0.05 e or more.", "A Bader charge is not an oxidation state: in a salt it's usually smaller, and in an alloy it also counts how the atoms share the space.", "Our own script averages the atoms' charges, and gives any maximum of the density on a bond between two like atoms of a non-metal or metalloid to those atoms.", "Electrons between the atoms, as in an electride, count as an atom's unless the density has a maximum there.", "The values leave out spin–orbit coupling."], "structure": {"cell": {"a": 4.301, "b": 4.371, "c": 25.036}, "sites": [["La", "2a", 0, 0, 0], ["La", "4j", 0.5, 0, 0.3525], ["Pt", "4i", 0, 0, 0.247], ["Pt", "4j", 0.5, 0, 0.0972], ["Ge", "4i", 0, 0, 0.4496], ["Ge", "4j", 0.5, 0, 0.1963]], "relaxed_in": "r²SCAN", "starting_structure": "a calculated one from the Open Quantum Materials Database"}, "values": {"mean_charges_e": {"La": 1.65, "Pt": -1.12, "Ge": -0.12}, "charges_of_unlike_sites_e": {"Pt1": -0.91, "Pt2": -1.33, "Ge1": -0.49, "Ge2": 0.25}, "mean_basin_volumes_Å3": {"La": 21.5, "Pt": 24.2, "Ge": 18.6}}, "ground_state": {"method": "r²SCAN", "program": "our DFT code", "energy_above_hull_meV_per_atom": 28, "magnetic_order": "none"}, "run_times": {"this_property": ["Our DFT code, r²SCAN single point with Bader charges (11 atoms, 400 k-points): 46 s on 4 vCPUs (AMD EPYC)."]}}